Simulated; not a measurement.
{"formula": "SrCa3Co", "space_group": "P2_1/m", "property": "altermagnetism and spin splitting", "method": {"name": "r²SCAN", "program": "dft", "known_error": "Its classing of a given order agreed with a second analysis for all 137 antiferromagnets in our tests, so it is as sure as the calculated order and structure."}, "notes": ["The remaining notes are on the crystal's structure and ground state.", "r²SCAN puts the magnetic metals Cr, Fe and Co too low in energy beside many of their compounds, so one that has been made can seem unstable, most of all where that element is among its competing phases.", "r²SCAN can give a metal moments that are too large, or that the real one lacks, and can choose the wrong order."], "structure": {"cell": {"a": 10.043, "b": 4.088, "c": 10.139, "beta": 112.2}, "sites": [["Sr", "2e", 0.139, 0.25, 0.4112], ["Ca", "2e", 0.2362, 0.25, 0.8277], ["Ca", "2e", 0.5006, 0.25, 0.2644], ["Ca", "2e", 0.8316, 0.25, 0.9103], ["Co", "2e", 0.5415, 0.25, 0.9837]], "relaxed_in": "r²SCAN", "starting_structure": "a calculated one from the Alexandria database"}, "values": {"is_altermagnet": false, "largest_spin_moment_within_a_sphere_μB": 1.78}, "ground_state": {"method": "r²SCAN", "program": "dft", "energy_above_hull_meV_per_atom": 103, "magnetic_order": "antiferromagnetic"}, "notes_on_the_results": {"notes": ["In the calculated order, spins are parallel out to 8.18 Å, and opposed in all of the Co–Co pairs at 9.32 Å and in none at 9.74 Å. The real crystal's pattern can be another.", "It isn't an altermagnet, since a translation takes one spin's atoms to the other's, which makes the two spins' bands the same at every k-point. None of the orders that were searched is one."]}}